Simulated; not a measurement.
{"formula": "Mg4Pt3Ag", "space_group": "R-3m", "property": "plasma frequency and Fermi velocity", "method": {"name": "r²SCAN", "program": "The DFT code and BoltzTraP2 26.3.1", "known_error": "In our tests on 28 metals, its plasma frequencies missed the measured ones by 13% in the median and were mostly too high, most of all in the magnets Fe and FeSn, at 1.7 and 2.6 times the measured."}, "notes": ["BoltzTraP2 interpolated the bands from 512 irreducible k-points. The sums over the Fermi surface are at 300 K, without spin–orbit coupling. The plasma frequency is Drude's, unscreened. All electrons are taken to have one mean free path λ, which isn't calculated. Correlations that make electrons heavier are left out."], "structure": {"cell": {"a": 4.491, "c": 22.026}, "sites": [["Mg", "6c", 0, 0, 0.1226], ["Mg", "6c", 0, 0, 0.3725], ["Pt", "3a", 0, 0, 0], ["Pt", "6c", 0, 0, 0.2489], ["Ag", "3b", 0, 0, 0.5]], "relaxed_in": "r²SCAN", "starting_structure": "a calculated one from the Alexandria database"}, "values": {"plasma_frequency_eV": 6.7, "rms_fermi_velocity_1e5_m_per_s": 9.52, "resistivity_times_mean_free_path_1e-16_ohm_m2": 10.7, "lowest_plasma_frequency_eV": 6.63, "highest_plasma_frequency_eV": 6.74, "resistivity_times_mean_free_path_along_best_axis_1e-16_ohm_m2": 10.6, "resistivity_times_mean_free_path_along_worst_axis_1e-16_ohm_m2": 10.9}, "ground_state": {"method": "r²SCAN", "program": "dft", "energy_above_hull_meV_per_atom": 18, "magnetic_order": "none"}, "notes_on_the_results": {"notes": ["The plasma frequency is 6.74 eV in the ab plane and 6.63 along c, with a root mean square of 6.70. On their own k-mesh, these sums have 0.30 states per eV and atom at the Fermi level.", "The resistivity times λ is 10.6 × 10⁻¹⁶ Ω m² in the ab plane and 10.9 along c, with a harmonic mean of 10.7."]}, "run_times": {"this_property": ["r²SCAN single point with band energies, 2 runs (8 atoms, 392 k-points): 21 s (bands at 88 k-points) and 27 s (bands at 169 k-points) on 4 vCPUs (AMD EPYC).", "r²SCAN single point with band energies, 3 runs (8 atoms, 392 k-points): from 6 s (bands at 512 k-points) to 10 s (bands at 320 k-points) on 16 vCPUs (AMD EPYC), summing to 25 s.", "BoltzTraP2, band interpolation and Boltzmann transport, 3 runs (8 atoms): from 10 s (4 bands, 88 irreducible k-points) to 12 s (5 bands, 512 irreducible k-points) on 4 vCPUs (AMD EPYC), summing to 32 s.", "Together these used 12 vCPU-minutes."]}}